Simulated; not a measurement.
{"formula": "RbZn13", "space_group": "Fm-3c", "property": "Bader charges", "method": {"name": "r²SCAN, with Bader's analysis of the density", "program": "our DFT code", "known_error": "In our tests on over 100 crystals, our DFT code's and VASP's mean charges of an element differed by 0.01 e in the median, and by about 0.3 e at most, in perchlorates, where our DFT code's match a calculation with all the electrons."}, "notes": ["Sites are numbered by element in the order of the structure's list, and are given only where an element's atoms differ by 0.05 e or more.", "A Bader charge is not an oxidation state: in a salt it's usually smaller, and in an alloy it also counts how the atoms share the space.", "Our own script averages the atoms' charges, and gives any maximum of the density on a bond between two like atoms of a non-metal or metalloid to those atoms.", "Electrons between the atoms, as in an electride, count as an atom's unless the density has a maximum there."], "structure": {"cell": {"a": 12.212}, "sites": [["Rb", "8a", 0.25, 0.25, 0.25], ["Zn", "8b", 0, 0, 0], ["Zn", "96i", 0, 0.1183, 0.1797]], "relaxed_in": "r²SCAN", "starting_structure": "a calculated one from the Materials Project"}, "values": {"mean_charges_e": {"Rb": 0.69, "Zn": -0.05}, "charges_of_unlike_sites_e": {"Zn1": -0.11, "Zn2": -0.05}, "mean_basin_volumes_Å3": {"Rb": 22.6, "Zn": 15.8}}, "ground_state": {"method": "r²SCAN", "program": "our DFT code", "energy_above_hull_meV_per_atom": 0, "magnetic_order": "none"}, "run_times": {"this_property": ["Our DFT code, r²SCAN single point with Bader charges (28 atoms, 6×6×6 k-mesh): 16 s on 16 vCPUs (AMD EPYC)."]}}